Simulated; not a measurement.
{"formula": "Sr2Ca2Ni3C5", "space_group": "C2/m", "property": "optical response and colour of a metal", "method": {"name": "r²SCAN", "program": "dft", "known_error": "In our tests on 21 metals, its reflectance near 633 nm missed the measured one by 4 percentage points in the median, but by 19 to 28 in copper, TiN and AuAl₂, and in an earlier test by 38 in VN."}, "notes": ["The spectrum is that of independent particles, without local fields or spin–orbit coupling. The free electrons' damping isn't calculated, but taken as 0.1 eV. The transitions between bands are smeared by 0.1 eV, and their lifetimes, which would smooth peaks and dips, are left out.", "A reflectance is a flat surface's at normal incidence, and the colour is that of its mirror reflection in daylight. They and ε are means over polarisations. The film is free-standing and has that mean ε, and the sunlight is AM1.5G. The sphere is far smaller than the wavelength, and a value for a range is a mean over photon energy."], "caution": "Some of these results are doubtful; see the notes after them.", "structure": {"cell": {"a": 11.134, "b": 3.81, "c": 9.886, "beta": 109.33}, "sites": [["Sr", "4i", 0.2497, 0, 0.8338], ["Ca", "4i", 0.1041, 0, 0.4025], ["Ni", "2a", 0, 0, 0], ["Ni", "4i", 0.4713, 0, 0.1706], ["C", "2b", 0, 0.5, 0], ["C", "4i", 0.3352, 0, 0.3945], ["C", "4i", 0.41, 0, 0.3184]], "relaxed_in": "r²SCAN", "starting_structure": "a calculated one from the Open Quantum Materials Database"}, "values": {"unscreened_plasma_energy_of_free_electrons_eV": null, "polarisation_of_plasmon_and_onset": "none, as they are those of the mean ε", "lowest_plasmon_eV": null, "interband_onset_eV": null, "reflectance_percent": {"450 nm": 31, "550 nm": 34, "633 nm": 35, "650 nm": 35}, "permittivity_at_633_nm": {"ε1": 4.3, "ε2": 8.5}, "interband_ε2": {"0.5 eV": 9.3, "0.75 eV": 12, "1 eV": 16, "1.25 eV": 14, "1.5 eV": 10, "2 eV": 8.5, "3 eV": 7.1, "5 eV": 3.7}, "colour_CIELAB": {"L*": 65, "a*": 0, "b*": 4, "C*": 4}, "sunlight_absorbed_by_an_opaque_piece_percent": 63, "daylight_through_a_10_nm_film_percent": 45, "width_of_hyperbolic_range_eV": 0.0, "absorption_of_a_small_sphere_in_water_um2_per_um3": {"400 to 700 nm": 19, "700 to 1350 nm": 7.0}, "mean_interband_ε2_from_800_to_2500_nm": 13}, "ground_state": {"method": "r²SCAN", "program": "dft", "energy_above_hull_meV_per_atom": 32, "magnetic_order": "none"}, "notes_on_the_results": {"notes": ["In this method it is a semimetal, whose few free carriers depend on how the Fermi level is smeared. Their plasma energy comes out about 1.4 eV (1.9 at 6° from c, 1.3 along b and 0.7 nearly perpendicular to the bc plane), which is too rough to count as a value, and the plasmon gets none either.", "Up to 8 eV, the mean ε₂ of the transitions between bands has local peaks of 17 at 1.0 eV and 4.2 at 6.0 eV. It is already over 1 at 0.3 eV, the lowest energy that is looked at, so no onset is given.", "At 633 nm, by axis, ε is −0.19 + 5.9i along b, 3.6 + 12i nearly perpendicular to the ab plane and 9.6 + 7.4i at 6° from a. Depending on the polarisation, the reflectance runs from 26 to 45%, a contrast of 19 points.", "Between 0.5 and 5 eV, a small sphere of it in water absorbs with its most prominent peak at 3.96 eV, where its cross-section for each volume is 47 μm² per μm³ and ε is −1.5 + 4.4i for the polarisation that absorbs most. The sphere's plasmon needs ε₁ near −3.5 and a small ε₂.", "From 2.29 eV to 4.25 eV, ε₁ is negative for one polarisation and positive for another, and that is the widest of several such stretches. But to count as hyperbolic it has to be larger in size than ε₂ in both, and no such range is 0.05 eV wide. Within that stretch it comes nearest at 3.92 eV, where ε is −1.7 + 4.8i at 32° from a and 2.4 + 3.3i along b.", "The remaining notes are on the crystal's structure and ground state.", "The crystal lies 32 meV per atom above another structure of this formula, one from our own calculations in space group C2/m too but with its atoms arranged differently."]}, "run_times": {"this_property": ["r²SCAN single point with independent-particle optics (12 atoms, 384 k-points, 153 bands, k·p interpolation between the k-points): 69 s on 16 vCPUs (Intel Xeon)."]}}